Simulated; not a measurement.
{"formula": "V6O7F5", "space_group": "P1", "property": "refractive index and optical absorption", "method": {"name": "r²SCAN+U by independent particles, moved to HSE06's gap, without excitons, local fields, phonons or spin–orbit coupling", "program": "dft", "known_error": "We have no test on magnets, and in our tests on 54 other crystals with direct gaps over 1.2 eV, it missed the refractive index measured below the gap by 3% on average."}, "notes": ["HSE06 can hold up moments and open a false gap in a compound that is really a metal, as many with one d electron or a mixed valence are.", "The onsets share the error of HSE06's gap. In our tests on seven magnetic oxides of Ti or V, HSE06's gap was 0.9 to 2.2 eV wider than the measured one.", "The remaining notes are on the crystal's structure and ground state.", "In our tests on oxides, the gap in r²SCAN with a U missed measured ones by 0.5 eV on average, and was about as often too wide as too narrow.", "r²SCAN+U can choose the wrong magnetic order, or give one to a crystal that really has none."], "caution": "Some of these results are doubtful; see the notes after them.", "structure": {"cell": {"a": 4.614, "b": 5.535, "c": 7.618, "alpha": 86.2, "beta": 88.44, "gamma": 87.89}, "sites": [["V", "1a", 0, 0, 0], ["V", "1a", 0.0038, 0.6653, 0.3478], ["V", "1a", 0.495, 0.5061, 0.0131], ["V", "1a", 0.5327, 0.8396, 0.6882], ["V", "1a", 0.5538, 0.19, 0.3407], ["V", "1a", 0.9645, 0.3351, 0.6778], ["O", "1a", 0.3063, 0.4661, 0.243], ["O", "1a", 0.3099, 0.7999, 0.916], ["O", "1a", 0.6988, 0.8774, 0.4433], ["O", "1a", 0.7078, 0.5324, 0.7874], ["O", "1a", 0.7117, 0.2071, 0.1143], ["O", "1a", 0.8025, 0.3737, 0.444], ["O", "1a", 0.811, 0.0382, 0.7779], ["F", "1a", 0.2048, 0.6336, 0.5827], ["F", "1a", 0.2068, 0.2979, 0.9012], ["F", "1a", 0.2049, 0.9714, 0.2467], ["F", "1a", 0.3082, 0.1449, 0.5742], ["F", "1a", 0.8071, 0.7051, 0.1142]], "relaxed_in": "r²SCAN+U (U = 1 eV on V)", "starting_structure": "a calculated one from the Materials Project"}, "values": {"refractive_index_at_long_wavelengths": 2.63, "electronic_permittivity": 6.9, "refractive_index_at_589_nm": 2.36, "refractive_index_at_589_nm_by_polarisation": {"at 42° from a": 1.83, "at 52° from c": 2.21, "at 36° from b": 2.93}, "birefringence_at_long_wavelengths": 0.577, "birefringence_at_589_nm": 1.095, "abbe_number": null, "onset_of_direct_absorption_at_1_per_μm_eV": 1.22, "onset_above_band_gap_eV": 0.08, "onset_of_direct_absorption_at_10_per_μm_eV": 1.49, "direct_absorption_at_589_nm_per_μm": 25, "efficiency_of_an_ideal_solar_cell_0.5_μm_thick_by_direct_absorption_percent": 30.4}, "ground_state": {"method": "r²SCAN+U", "program": "dft", "energy_above_hull_meV_per_atom": 27, "magnetic_order": "ferromagnetic"}, "notes_on_the_results": {"notes": ["Every transition is moved up by 0.96 eV, which makes the least direct gap 1.22 eV, as in HSE06. The band gap in HSE06 is 1.14 eV, and without phonons nothing is absorbed between the two.", "The transition across r²SCAN+U's least direct gap, at Γ, is weak: its Kane energy 2|p|²/m is 0.03 eV, as a mean over polarisations. No transition at that point up to 3.0 eV higher has a mean Kane energy of 1 eV.", "The polarisations' onsets lie close together: their spread, from where one reaches 1 per μm to where all do, is 0.02 eV.", "Up to 8 eV, the mean ε₂, smoothed by 0.1 eV, has peaks of 6.7 at 2.0 eV and 3.3 at 6.3 eV.", "Light of 589 nm lies above the direct gap, so the index there is the real part of a complex one, which we haven't tested and which can change fast with the wavelength. The mean index doesn't rise from 656 nm to 486, where it is 2.98 and 1.84, so it has no Abbe number.", "Sunlight (AM1.5G) offers 43.0 mA/cm² above the band gap of 1.14 eV, of which a film 500 nm thick on a mirror, with no reflection at its front, absorbs 39.2 by direct transitions. With only the radiative loss of a perfect absorber with that gap, a film's efficiency would be 30.4%. That is as uncertain as the absorption near the edge.", "The shift exceeds the gap that it corrects, so the strength of the absorption near the edge is uncertain. Where that absorption is strong, the index is uncertain too, even at long wavelengths. In a magnet one shift for all transitions is crude, and those within an ion's own shell, which colour many such crystals, are missing."]}, "run_times": {"this_property": ["HSE06 single point with band energies (18 atoms, 40 k-points, bands at 6 k-points, spin-polarised): 84 s on 16 vCPUs (AMD EPYC).", "r²SCAN+U single point with independent-particle optics (18 atoms, 192 k-points, 160 bands, k·p interpolation between the k-points, spin-polarised): 2.3 min on 16 vCPUs (AMD EPYC).", "r²SCAN+U single point with independent-particle optics (18 atoms, 192 k-points, 1 k-point for the optics, 51 empty bands, spin-polarised): 2.8 min on 16 vCPUs (AMD EPYC).", "Together these used 1.7 vCPU-hours."]}}